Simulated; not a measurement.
{"property": "hyperfine couplings of a paramagnetic defect, as ESR and ENDOR would see them", "host": "monoclinic ZrO₂", "formula": "ZrO2", "defect": "La on a site of Zr next to Ta on a site of Zr", "symbol": "La_Zr–Ta_Zr", "charge": 1, "spin_S": "1/2", "method": "Every coupling is calculated by DFT, and not measured, in the plane-wave PAW program VASP 6.6.1 (a patched build), with the tensors as in Szász, Hornos, Marsman and Gali (Phys. Rev. B 88, 075202). Each is under its method's name: the screened hybrid HSE06; DD-PBE0, an unscreened hybrid with a share of 1/ε∞ = 0.206 of exact exchange (with ε∞ from r²SCAN in our DFT code); the meta-GGA r²SCAN; or the GGA PBEsol. With less exact exchange a trapped carrier tends to spread further. The cell has 144 sites, on r²SCAN's lattice from our DFT code, with the Γ point alone, a cutoff of 400 eV and the PAW files La_GW, O, Ta_sv_GW and Zr_sv_GW. The starting structure and the spin came from an earlier search over sites, shapes and spins, in r²SCAN and HSE06 in our DFT code. HSE06 relaxed it at that spin, aiming at forces under 0.05 eV/Å. Each method was then made self-consistent at that one structure and spin, from HSE06's orbitals. The contact term includes VASP's perturbative term for the core's polarisation at O, which VASP finds with a GGA's potential in every method. It leaves out the frozen core's polarisation at La, Ta and Zr. No quadrupole coupling is given for La and Ta, as the field gradient there depends too much on the PAW file or on spin–orbit coupling. The calculation is scalar-relativistic, with no spin–orbit coupling, and so has no g shift and no orbital term. It has no vibrations either. Nuclear spins, moments and abundances are from EasySpin's table, after Stone (IAEA INDC(NDS)-0658 and 0650).", "lab_check": "For transition-metal guests' own nuclei, the method missed its check against 28 measured couplings: HSE06's median error in a coupling's size was 39%, with 8 within 30%. DD-PBE0's was 39%, r²SCAN's 51% and PBEsol's 48%. Even the 16 d³ and d⁵ ions of V to Fe, which have little orbital moment, were all too small in size in HSE06, by 30 to 57%. The 5 d⁷ and d⁸ ions of Co, Ni and Cu, whose orbital term is left out, were all too large, by 15 to 216%. For nuclei other than transition-metal guests' own, the method passed its check against 73 measured couplings of 45 centres: HSE06's median error in a coupling's size was 7%, with 65 within 30%. DD-PBE0's was 7%, r²SCAN's 10% and PBEsol's 19%. HSE06's median error in 16 measured quadrupole couplings' sizes was 8%, and 58 of 71 centres had the point group of their source's model. Signs weren't checked, and many of the measured values were read from abstracts or from others' tables. Another 8 measured centres have no finished calculation.", "known_error": "In tests in HSE06 on a few centres, the largest coupling of the atom with the most spin changed by up to 7% in a cell twice as large (5 centres, in SiC, AlN, Si₃N₄ and HfO₂), by up to 3% with a higher cutoff and finer grids (9 centres), and by under 1% when relaxed further (10). In the first two of those tests, weaker couplings changed by up to 11% and 6%. All of those were at the Γ point. For five more centres in smaller cells of InGaZnO₄, In₂O₃ and ZnO, three of them at a mean-value point, the higher cutoff and finer grids changed none by over 4%. In narrower gaps the spin reaches further, and the errors are larger: for Se⁺ in Si, in PBEsol, 512 sites on a mesh changed the nearest Si's coupling by about 20%, and a weaker one by over a factor of two. Each PAW file was tested on a few small radicals or free ions, against all-electron X2C in PySCF in the same functional, with the coupling's operator by our own code. Each isotope below has VASP's error in a for the worst test with s-like spin, and for the worst with pure p or d spin, whose a comes from polarisation alone, where there was such a test. Those errors are percentages of the all-electron HSE06 value, and a positive one lies on the side away from zero. With p or d spin, much of r²SCAN's and PBEsol's difference from HSE06 in a is this error in the core's treatment, so b and the atoms' spins compare the functionals more fairly. The field gradients weren't tested in that way. Quadrupole couplings of B, Zn, Ga, Ge and In may be somewhat off. Searching 61 defects again, with three times the random moves, found a lower state at 7 of their 183 stable charges (4%).", "definitions": "Couplings are for H = S·A·I, with the state's whole spin S, and include the sign of the isotope's magnetic moment. The isotropic part a is the contact term. The axial part b is half of the dipolar principal value of largest size, so an axial tensor has a + 2b along its axis and a − b across it. At g = 2, 28.0 MHz splits a line by 1 mT. Vzz is the electric field gradient's principal value of largest size, and η is |Vxx − Vyy|/|Vzz|. In the methods other than HSE06, b and Vzz are from the principal values whose axes lie nearest to HSE06's. An atom's spin is the net spin, in electrons, of all the space that is nearer to it than to any other atom, so a vacancy's is shared among its neighbours. The parts by angular momentum are those within its PAW sphere, which misses much of a diffuse orbital and can take in some of a neighbour's. Places are in Å from the defect's middle. They and the axes are in the Cartesian frame of the primitive cell below. A small v is a vacancy.", "notes": ["The search met a lower state, at this charge or another, in which the host had rearranged further or another defect had formed. That state wasn't taken as a start.", "No a is given in r²SCAN for Ta. In the other methods it may be well off too, through the PAW file. ", "A small a of Zr is rough, and wasn't used in finding the point group. The couplings were calculated with VASP's fine grid doubled. "], "structure_in_HSE06": {"in_words": "One La lies on a 7-fold site of Zr, with 7 O at 2.24 to 2.46 Å. One Ta lies on a 7-fold site of Zr, with 7 O at 1.90 to 2.33 Å. Those two atoms are 3.40 Å apart.", "atoms_as_element_x_y_z_spin": ["La 1.17 -0.14 1.22 0.02", "Ta -1.17 0.14 -1.22 -0.02", "O 0.38 -0.92 -0.93 0.00", "O 0.01 1.58 -1.76 0.00", "O -1.83 -1.29 -2.45 0.00", "O -0.92 0.88 0.64 0.39", "O -2.23 1.17 -2.72 0.00", "O -2.80 1.11 -0.26 0.56", "O 0.09 -1.96 1.93 0.00", "O 2.14 1.36 2.70 0.00", "O -2.24 -1.43 0.13 0.00", "O 2.88 -1.44 0.08 0.01", "O 2.52 1.40 -0.11 0.00", "O 2.50 -1.37 2.89 0.01"]}, "spin_on_all_atoms_by_element": {"HSE06": {"La": 0.02, "O": 1.02, "Ta": -0.02, "Zr": -0.02}, "DD-PBE0": {"La": 0.02, "O": 1.02, "Ta": -0.02, "Zr": -0.02}, "r²SCAN": {"La": 0.02, "O": 1.02, "Ta": -0.02, "Zr": -0.02}, "PBEsol": {"La": 0.02, "O": 1.0, "Ta": -0.01, "Zr": -0.01}}, "isotopes": {"¹³⁹La": {"I": "7/2", "γ/2π_MHz/T": 6.061, "Q_barn": 0.2, "natural_abundance_percent": 99.91, "tests_on_radicals": {"with pure d spin": "none", "with s-like spin": {"all_electron_a_in_HSE06_MHz": 2920, "VASP's_error_percent": {"HSE06": -8, "r²SCAN": -11, "PBEsol": -17}}, "VASP's_error_in_b_in_HSE06_percent": -2}}, "¹⁸¹Ta": {"I": "7/2", "γ/2π_MHz/T": 5.163, "Q_barn": 3.17, "natural_abundance_percent": 99.988, "tests_on_radicals": {"with pure d spin": {"all_electron_a_in_HSE06_MHz": -978, "VASP's_error_percent": {"HSE06": 28, "r²SCAN": 41, "PBEsol": 19}}}}, "¹⁷O": {"I": "5/2", "γ/2π_MHz/T": -5.774, "Q_barn": -0.0256, "natural_abundance_percent": 0.038, "tests_on_radicals": {"with s-like spin": {"all_electron_a_in_HSE06_MHz": -275, "VASP's_error_percent": {"HSE06": 3, "r²SCAN": 15, "PBEsol": 6}}, "with pure p spin": {"all_electron_a_in_HSE06_MHz": -58.8, "VASP's_error_percent": {"HSE06": 5, "r²SCAN": 69, "PBEsol": 19}}, "VASP's_error_in_b_in_HSE06_percent": 2}}, "⁹¹Zr": {"I": "5/2", "γ/2π_MHz/T": -3.975, "Q_barn": -0.176, "natural_abundance_percent": 11.22, "tests_on_radicals": {"with pure d spin": {"all_electron_a_in_HSE06_MHz": 241, "VASP's_error_percent": {"HSE06": 16, "r²SCAN": 58}}, "with s-like spin": {"all_electron_a_in_HSE06_MHz": -255, "VASP's_error_percent": {"HSE06": -12, "r²SCAN": -9, "PBEsol": -10}}, "VASP's_error_in_b_in_HSE06_percent": 0}}}, "about_the_shells": "No symmetry was imposed on the runs. The approximate point group has those of the crystal's operations that keep the nearby atoms within 0.07 Å (0.2 Å in a flexible network, if its bonds match), and the main spins and their couplings within 15%, in HSE06 or on a mesh if one was run. Spins and tensors are averaged over it, since the supercell and its k-point often have less symmetry than the defect. Where they split like nuclei by more than that, the group found is too low. A shell is the nuclei of one element that lie about as far from the defect's middle and whose principal values match within about 5% of the largest, by symmetry or by chance. Its values are their mean, and its place, neighbours and axis are those of one of them. Only the defect's own atoms, those with the most spin and the most strongly coupled are given, and none that lies nearly as close to the defect's image in the next cell. The values are for one frozen structure, whose spin can be gathered on fewer atoms than ESR finds. A real centre that hops or tunnels between like distortions shows their average, and one on another of the host's sites may differ.", "approximate_point_group": "C1", "shells": [{"nucleus": "¹³⁹La", "count": 1, "role": "the defect's own", "place_Å": "1.17 -0.14 1.22", "from_the_nearest_atom_with_the_most_spin_Å": 4.42, "neighbours": "7 O at 2.24 to 2.46 Å", "spin_on_each_atom": {"HSE06": 0.017, "DD-PBE0": 0.018, "r²SCAN": 0.019, "PBEsol": 0.021}, "spin_in_its_sphere_in_HSE06": {"s": 0.002, "p": 0.011, "d": 0.003, "f": 0.002}, "isotropic_a_MHz": {"HSE06": 85.1, "DD-PBE0": 83.7, "r²SCAN": 95.1, "PBEsol": 61.8}, "axial_b_MHz": {"HSE06": 28.3, "DD-PBE0": 29.2, "r²SCAN": 31.8, "PBEsol": 35.1}, "principal_values_in_HSE06_MHz": [142, 57.0, 56.5], "axis_of_b_in_HSE06": "0.83 -0.49 0.26"}, {"nucleus": "¹⁸¹Ta", "count": 1, "role": "the defect's own", "place_Å": "-1.17 0.14 -1.22", "from_the_nearest_atom_with_the_most_spin_Å": 2.12, "neighbours": "7 O at 1.90 to 2.33 Å", "spin_on_each_atom": {"HSE06": -0.021, "DD-PBE0": -0.02, "r²SCAN": -0.018, "PBEsol": -0.014}, "spin_in_its_sphere_in_HSE06": {"s": -0.018, "d": -0.022, "f": 0.001}, "isotropic_a_MHz": {"HSE06": -69.9, "DD-PBE0": -63.4, "PBEsol": -51.9}, "axial_b_MHz": {"HSE06": 2.79, "DD-PBE0": 2.72, "r²SCAN": 2.63, "PBEsol": 2.59}, "principal_values_in_HSE06_MHz": [-75.4, -70.0, -64.3]}, {"nucleus": "¹⁷O", "count": 1, "role": "the one with the most spin in HSE06", "place_Å": "-2.80 1.11 -0.26", "neighbours": "1 O at 2.09 Å, 1 Ta at 2.12 Å and 3 Zr at 2.22 to 2.71 Å", "spin_on_each_atom": {"HSE06": 0.564, "DD-PBE0": 0.552, "r²SCAN": 0.525, "PBEsol": 0.47}, "spin_in_its_sphere_in_HSE06": {"s": 0.012, "p": 0.484}, "isotropic_a_MHz": {"HSE06": -67.4, "DD-PBE0": -62.7, "r²SCAN": -93.9, "PBEsol": -45.3}, "core's_part_of_a_in_HSE06_MHz": 79.1, "axial_b_MHz": {"HSE06": -91.3, "DD-PBE0": -89.6, "r²SCAN": -85.4, "PBEsol": -74.2}, "principal_values_in_HSE06_MHz": [-250, 24.5, 23.3], "axis_of_b_in_HSE06": "0.83 0.11 0.55", "quadrupole_coupling_eQVzz/h_MHz": {"HSE06": -8.42, "DD-PBE0": -8.2, "r²SCAN": -7.54, "PBEsol": -6.27}, "η_in_HSE06": 0.16}, {"nucleus": "¹⁷O", "count": 1, "place_Å": "-0.92 0.88 0.64", "from_the_nearest_atom_with_the_most_spin_Å": 2.09, "neighbours": "1 Ta at 2.02 Å, 1 Zr at 2.08 Å, 1 O at 2.09 Å and 1 La at 2.40 Å", "spin_on_each_atom": {"HSE06": 0.392, "DD-PBE0": 0.39, "r²SCAN": 0.38, "PBEsol": 0.359}, "spin_in_its_sphere_in_HSE06": {"s": 0.01, "p": 0.343}, "isotropic_a_MHz": {"HSE06": -58.3, "DD-PBE0": -54.2, "r²SCAN": -73.7, "PBEsol": -38.7}, "core's_part_of_a_in_HSE06_MHz": 56.5, "axial_b_MHz": {"HSE06": -65.6, "DD-PBE0": -65.2, "r²SCAN": -63.6, "PBEsol": -57.6}, "principal_values_in_HSE06_MHz": [-189, 7.67, 6.84], "axis_of_b_in_HSE06": "0.94 -0.16 0.31", "quadrupole_coupling_eQVzz/h_MHz": {"HSE06": -6.02, "DD-PBE0": -5.98, "r²SCAN": -5.6, "PBEsol": -5.07}, "η_in_HSE06": 0.69}, {"nucleus": "¹⁷O", "count": 1, "place_Å": "-5.08 1.63 -1.78", "from_the_nearest_atom_with_the_most_spin_Å": 2.79, "neighbours": "3 Zr at 2.06 to 2.16 Å", "spin_on_each_atom": {"HSE06": 0.021, "DD-PBE0": 0.022, "r²SCAN": 0.027, "PBEsol": 0.034}, "spin_in_its_sphere_in_HSE06": {"s": 0.001, "p": 0.018}, "isotropic_a_MHz": {"HSE06": -3.8, "DD-PBE0": -3.58, "r²SCAN": -5.2, "PBEsol": -2.49}, "core's_part_of_a_in_HSE06_MHz": 3.02, "axial_b_MHz": {"HSE06": -3.78, "DD-PBE0": -3.95, "r²SCAN": -4.79, "PBEsol": -5.48}, "principal_values_in_HSE06_MHz": [-11.4, -0.09, 0.04], "axis_of_b_in_HSE06": "0.73 -0.46 0.50", "quadrupole_coupling_eQVzz/h_MHz": {"HSE06": -0.62, "DD-PBE0": -0.59, "r²SCAN": -0.51, "PBEsol": -0.53}, "η_in_HSE06": 1.0}, {"nucleus": "⁹¹Zr", "count": 1, "place_Å": "-1.61 2.51 1.74", "from_the_nearest_atom_with_the_most_spin_Å": 2.71, "neighbours": "7 O at 2.01 to 2.71 Å", "spin_on_each_atom": {"HSE06": -0.012, "DD-PBE0": -0.012, "r²SCAN": -0.011, "PBEsol": -0.008}, "spin_in_its_sphere_in_HSE06": {"s": -0.002, "p": -0.001, "d": -0.008}, "isotropic_a_MHz": {"HSE06": 9.15, "DD-PBE0": 8.24, "r²SCAN": 7.38, "PBEsol": 5.29}, "axial_b_MHz": {"HSE06": 0.52, "DD-PBE0": 0.48, "r²SCAN": 0.43, "PBEsol": 0.33}, "principal_values_in_HSE06_MHz": [10.2, 9.04, 8.23], "axis_of_b_in_HSE06": "0.59 0.37 0.72", "quadrupole_coupling_eQVzz/h_MHz": {"HSE06": -26.1, "DD-PBE0": -26.1, "r²SCAN": -26.4, "PBEsol": -25.4}, "η_in_HSE06": 0.91}, {"nucleus": "⁹¹Zr", "count": 1, "place_Å": "-3.82 -0.33 1.18", "from_the_nearest_atom_with_the_most_spin_Å": 2.27, "neighbours": "7 O at 2.03 to 2.27 Å", "spin_on_each_atom": {"HSE06": -0.005, "DD-PBE0": -0.005, "r²SCAN": -0.005, "PBEsol": -0.004}, "spin_in_its_sphere_in_HSE06": {"s": -0.001, "d": -0.003}, "isotropic_a_MHz": {"HSE06": 5.23, "DD-PBE0": 4.8, "r²SCAN": 4.93, "PBEsol": 4.54}, "axial_b_MHz": {"HSE06": 0.32, "DD-PBE0": 0.29, "r²SCAN": 0.34, "PBEsol": 0.23}, "principal_values_in_HSE06_MHz": [5.86, 4.99, 4.83], "axis_of_b_in_HSE06": "0.43 0.74 -0.51", "quadrupole_coupling_eQVzz/h_MHz": {"HSE06": -22.8, "DD-PBE0": -22.8, "r²SCAN": -22.5, "PBEsol": -22.1}, "η_in_HSE06": 0.64}, {"nucleus": "⁹¹Zr", "count": 1, "place_Å": "-3.43 2.84 -1.51", "from_the_nearest_atom_with_the_most_spin_Å": 2.22, "neighbours": "7 O at 2.01 to 2.38 Å", "spin_on_each_atom": {"HSE06": 0.0, "DD-PBE0": 0.0, "r²SCAN": -0.001, "PBEsol": 0.001}, "spin_in_its_sphere_in_HSE06": {"s": -0.001, "p": 0.001, "d": -0.002}, "isotropic_a_MHz": {"HSE06": 2.04, "DD-PBE0": 2.17, "r²SCAN": 3.34, "PBEsol": 4.25}, "axial_b_MHz": {"HSE06": -2.13, "DD-PBE0": -2.16, "r²SCAN": -2.19, "PBEsol": -2.31}, "principal_values_in_HSE06_MHz": [4.29, 4.04, -2.22], "axis_of_b_in_HSE06": "-0.10 0.75 -0.66", "quadrupole_coupling_eQVzz/h_MHz": {"HSE06": 28.8, "DD-PBE0": 28.6, "r²SCAN": 27.8, "PBEsol": 26.8}, "η_in_HSE06": 0.75}], "agreement_between_methods": {"about": "Each is against HSE06. The overlap is 1 − Σ|s − s′|/Σ(|s| + |s′|) over all atoms, and is 1 where their spins are the same. The counts and the mean are over the shells above that have a principal value of 5 MHz or more in HSE06, and the mean is of the changes' sizes, in the principal value whose axis lies nearest to that of HSE06's largest. DD-PBE0 has nearly HSE06's share of exact exchange in this host, so their agreement is little test.", "DD-PBE0": {"overlap_of_the_atoms'_spins": 0.99, "shells_with_the_same_sign_of_a": "7 of 7", "same_strongest_shell": true, "mean_change_in_the_largest_principal_value_percent": 5}, "r²SCAN": {"overlap_of_the_atoms'_spins": 0.95, "shells_with_the_same_sign_of_a": "6 of 6", "same_strongest_shell": true, "mean_change_in_the_largest_principal_value_percent": 13}, "PBEsol": {"overlap_of_the_atoms'_spins": 0.88, "shells_with_the_same_sign_of_a": "7 of 7", "same_strongest_shell": true, "mean_change_in_the_largest_principal_value_percent": 21}}, "host_crystal": {"space_group": "P2_1/c", "primitive_cell_Å": ["5.1534 0.0000 -0.0098", "0.0000 5.2249 0.0000", "-0.8617 0.0000 5.2606"], "supercell_matrix": [[-1, -2, -1], [1, -2, 1], [-2, 1, 1]], "nearest_image_Å": 12.5}, "run_times": ["a rough start in PBEsol or PBEsol+U, an HSE06 relaxation, and the couplings in HSE06 and then in the three other methods, in VASP (144 atoms): 13,545 s on 16 vCPUs (AMD EPYC)."]}